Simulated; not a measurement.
{"formula": "Pd15Zn4Bi", "space_group": "P4/mmm", "property": "optical response and colour of a metal", "method": {"name": "r²SCAN", "program": "dft", "known_error": "In our tests on 21 metals, its reflectance near 633 nm missed the measured one by 4 percentage points in the median, but by 19 to 28 in copper, TiN and AuAl₂, and in an earlier test by 38 in VN."}, "notes": ["The spectrum is that of independent particles, without local fields or spin–orbit coupling. The free electrons' damping isn't calculated, but taken as 0.1 eV. The transitions between bands are smeared by 0.1 eV, and their lifetimes, which would smooth peaks and dips, are left out.", "A reflectance is a flat surface's at normal incidence, and the colour is that of its mirror reflection in daylight. They and ε are means over polarisations. The film is free-standing and has that mean ε, and the sunlight is AM1.5G. The sphere is far smaller than the wavelength, and a value for a range is a mean over photon energy.", "The lowest plasmon is taken as the first energy at which ε₁ rises through zero with an ε₂ under 2, or under 5 if that zero is sharp."], "structure": {"cell": {"a": 3.976, "c": 19.068}, "sites": [["Pd", "1a", 0, 0, 0], ["Pd", "2e", 0, 0.5, 0.5], ["Pd", "2g", 0, 0, 0.2091], ["Pd", "2g", 0, 0, 0.4036], ["Pd", "4i", 0, 0.5, 0.1114], ["Pd", "4i", 0, 0.5, 0.3069], ["Zn", "2h", 0.5, 0.5, 0.21], ["Zn", "2h", 0.5, 0.5, 0.4028], ["Bi", "1c", 0.5, 0.5, 0]], "relaxed_in": "r²SCAN", "starting_structure": "a calculated one from the Alexandria database"}, "values": {"unscreened_plasma_energy_of_free_electrons_eV": 3.68, "least_unscreened_plasma_energy_over_polarisations_eV": 3.43, "polarisation_of_plasmon_and_onset": "none, as they are those of the mean ε", "lowest_plasmon_eV": null, "interband_onset_eV": null, "reflectance_percent": {"450 nm": 61, "550 nm": 64, "633 nm": 62, "650 nm": 63}, "permittivity_at_633_nm": {"ε1": -7.1, "ε2": 23}, "interband_ε2": {"0.5 eV": 130, "0.75 eV": 73, "1 eV": 38, "1.25 eV": 28, "1.5 eV": 24, "2 eV": 23, "3 eV": 11, "5 eV": 5.4}, "plasmonic_quality_−ε1/ε2_at_633_nm": 0.3, "colour_CIELAB": {"L*": 83, "a*": -1, "b*": 2, "C*": 2}, "sunlight_absorbed_by_an_opaque_piece_percent": 33, "daylight_through_a_10_nm_film_percent": 20, "width_of_hyperbolic_range_eV": 0.0, "absorption_of_a_small_sphere_in_water_um2_per_um3": {"400 to 700 nm": 15, "700 to 1350 nm": 4.6}, "mean_interband_ε2_from_800_to_2500_nm": 51}, "ground_state": {"method": "r²SCAN", "program": "dft", "energy_above_hull_meV_per_atom": 46, "magnetic_order": "none"}, "notes_on_the_results": {"notes": ["The free electrons' plasma energy is 3.68 eV (3.8 across c and 3.4 along c). The mean ε₁ first rises through zero at 7.23 eV, but with an ε₂ of 3.1 that is too damped to count as a plasmon. With such a loss a zero counts only if its width is under a fifth of its energy, and this one's width is more than that energy. The mean ε has no plasmon up to 24 eV.", "The mean ε₂ of the transitions between bands is already over 1 at 0.3 eV, the lowest energy that is looked at, so no onset is given.", "Between 0.5 and 5 eV, a small sphere of it in water absorbs with its most prominent peak at 4.03 eV, where its cross-section for each volume is 66 μm² per μm³ and ε is −2.1 + 5.9i for the polarisation that absorbs most. By 5 eV that cross-section has risen further, to 95. The sphere's plasmon needs ε₁ near −3.5 and a small ε₂.", "From 7.18 eV to 7.46 eV, ε₁ is negative for one polarisation and positive for another. But to count as hyperbolic it has to be larger in size than ε₂ in both, and no such range is 0.05 eV wide. Within that stretch it comes nearest at 7.20 eV, where ε is −0.06 + 3.2i across c and 0.06 + 3.0i along c."]}, "run_times": {"this_property": ["r²SCAN single point with independent-particle optics (20 atoms, 256 k-points, 128-point k-mesh for the optics, 336 bands, k·p interpolation between the k-points): 11 min on 4 vCPUs (Intel Xeon)."]}}